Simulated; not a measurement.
{"step": "CHNCH* → HCN* + CH*", "face": "IrAl(110)", "about": "Part of a network of reactions for the thermal atomic layer deposition of IrAl on itself. The slab was cut from the crystal at rev-vdW-DF2's lattice (a = 3.006 Å), and is 6.5 Å thick, with its lowest 50% of atoms held and Al and Ir outermost. In rev-vdW-DF2 it had the lowest surface energy, by only 1 to 3%, of 8 endings of 5 low-index faces that aren't polar, each in its smallest cell, at chemical potentials midway between those of the film's equilibria with its two neighbouring solids. In rev-vdW-DF2's tests of this slab with Cl, CO and an adatom, a finer k-mesh than the energies' moved an energy of adsorption by up to 0.04 eV (2.2%), a wider cell (where the site was the same) by 0.02 eV (1.0%), and more held layers by 0.08 eV (4.1%), where the percentages are of those energies' mean size.", "method": "Plane-wave PAW DFT in our DFT code. rev-vdW-DF2 made the structures and vibrations, from starts that learned potentials proposed, and r²SCAN+rVV10, optB88-vdW and RPBE are single points on those structures. optB88-vdW is close kin to rev-vdW-DF2, so their agreement shows little, and RPBE has no dispersion, so it binds large fragments too weakly. A star marks what is adsorbed. Each fragment is alone in its cell on a clean face, where a film that grows is crowded and rough. Energies are electronic, with no zero-point energy unless they say so. The slab is Al32Ir32, with its lowest 32 atoms held, in a cell of 1.02 nm² by 22.5 Å, with a dipole correction. Its k-mesh is 2×2 shifted for structures and 3×3 for energies, which are extrapolated from a Gaussian smearing of 0.2 eV. Each energy had a search for lower electronic states. rev-vdW-DF2's also tested for a magnet, and the other methods have spin only where it found one. Wavenumbers are with the slab held still, so by the reduced mass the stretch of a bond to one of its atoms is too low, by up to about half where that atom is much the lighter. Reactants and products are each at their lowest found, and apart, from runs that aren't among those timed here. Atoms count as bonded within 1.22 times the sum of their covalent radii plus 0.1 Å, and hollows of different stacking aren't told apart.", "search": "The learned potential PET-MAD began 18 scans and 40 guesses with the bonds half made, and refined the lowest, which it also tried at 24 other places. Another learned potential climbed from 32 copies of the lowest tops. DFT tried 2 of the lowest paths, and a lower one may exist. Moves between sites and conformers are taken to be faster than the step. One calculator jumped between all these structures, which is the likely cause of any warning on its trajectory's energy.", "known_errors": ["Against 15 barriers of small molecules on Ru, Rh, Ir and NiAl, derived from measurements (three are those of functionals that match molecular beams, one of them RPBE), the mean absolute error was 0.41 eV (46% of the mean size) in rev-vdW-DF2, 0.50 (55%) in r²SCAN+rVV10, 0.35 (39%) in optB88-vdW and 0.16 (18%) in RPBE. On average rev-vdW-DF2 put the 7 from the gas 0.56 eV (77%) too low, the 5 splittings on the surface 0.29 eV (31%) too low and the 3 recombinations 0.28 eV (22%) too high. In rev-vdW-DF2, 29 differences between them of over 0.2 eV (0.87 on average) were 58% off, and 86% had the right sign. So rev-vdW-DF2 missed our pass mark (0.2 eV and 25%, with differences under 50% off and 85% right in sign). RPBE met it. Trends between faces are barely tested. No measured case had a halogen, a precursor or a large ligand, or was on Mo or a silicide.", "A random 162 steps were searched again on PET-MAD alone, about three times as hard and from another seed. In rev-vdW-DF2 its top was over 0.1 eV lower (about 14% of a typical barrier) in 24, and that much higher in 11. Only 10 of the lower ones were converged saddles that lead to the products, and those were at most 0.5 eV lower.", "As a test of the program alone, VASP made r²SCAN+rVV10 single points on the same structures for 1099 steps of smaller fragments without spin. Its barriers differed from our DFT code's by a mean 0.004 eV (0.6% of their mean size), and by at most 0.03."], "outcome": "The top is a saddle that was converged on DFT's forces, with a negative curvature along its mode. DFT relaxations from its two sides gave the structures before and after it. Those could stop at 0.05 eV/Å, so either may be a shelf and no true minimum.", "top_above_the_reactants_eV": {"rev-vdW-DF2": 1.46, "r²SCAN+rVV10": 1.49, "optB88-vdW": 1.48, "RPBE": 1.55, "range": "0.09 eV, 6% of their mean size (0.03 eV without RPBE)"}, "reaction_energy_eV": {"rev-vdW-DF2": 0.44, "r²SCAN+rVV10": 0.26, "optB88-vdW": 0.58, "RPBE": 0.64, "range": "0.38 eV, 79% of their mean size (0.32 eV without RPBE)", "signs": "agree"}, "rates": {"about": "By transition-state theory, at kT/h over the highest in free energy of the top and the two sides, with no tunnelling, diffusion or count of equivalent paths. Where two fragments meet, a constant is per site, and is to be multiplied by both coverages. The adsorbate's atoms vibrate harmonically on a rigid slab, with imaginary modes and those under 50 cm⁻¹ raised to that, which understates the entropy of what is loosely bound.", "°C": [200, 300, 400], "forward": {"rev-vdW-DF2_zero_point_change_to_the_top_eV": -0.11, "rev-vdW-DF2_prefactor_over_the_top_at_300_°C_per_s": "6.4e+12", "log10_rate_constant_per_s": {"rev-vdW-DF2": [-1.6, 1.0, 2.8], "r²SCAN+rVV10": [-2.0, 0.6, 2.5], "optB88-vdW": [-1.9, 0.7, 2.6], "RPBE": [-2.6, 0.1, 2.1], "range": [1.0, 0.9, 0.7], "range_without_RPBE": [0.4, 0.4, 0.3]}}, "backward": {"rev-vdW-DF2_zero_point_change_to_the_top_eV": 0.0, "rev-vdW-DF2_prefactor_over_the_top_at_300_°C_per_s": "4.0e+12", "log10_rate_constant_per_s": {"rev-vdW-DF2": [1.8, 3.7, 5.0], "r²SCAN+rVV10": [-0.5, 1.8, 3.4], "optB88-vdW": [3.0, 4.7, 5.8], "RPBE": [2.9, 4.6, 5.8], "range": [3.5, 2.9, 2.4], "range_without_RPBE": [3.5, 2.9, 2.4]}}}, "in_rev-vdW-DF2": {"apart": {"CHNCH*": "C to 1 Ir (×2)", "CH*": "C to 2 Ir", "HCN*": "C to 1 Al and 2 Ir; N to 1 Al and 2 Ir"}, "along_the_path": {"before": {"eV_against_the_top_on_the_structures_mesh": -1.27, "parting_C1–N3_Å": 1.31, "bonded": "C to 1 Al and 1 Ir (×2)"}, "top": {"eV_against_the_top_on_the_structures_mesh": 0.0, "parting_C1–N3_Å": 2.05, "bonded": "C to 1 Al and 2 Ir; N to 1 Al; C to 1 Al and 1 Ir"}, "after": {"eV_against_the_top_on_the_structures_mesh": -0.43, "parting_C1–N3_Å": 2.91, "bonded": "C to 1 Al and 2 Ir; N to 1 Al; C to 1 Al and 1 Ir"}}, "at_the_top": {"bonds_to_the_slab_Å": {"C1–Ir(s)": [2.02, 2.11], "C1–Al(s)": [2.11], "N3–Al(s)": [2.14], "C4–Ir(s)": [2.09], "C4–Al(s)": [2.34]}, "own_bonds_Å": {"C1–H2": 1.09, "N3–C4": 1.27, "C4–H5": 1.11}, "bader_charge_e": -1.07, "bader_charges_e": {"C1": -0.55, "H2": 0.12, "N3": -1.16, "C4": 0.43, "H5": 0.09}, "work_function_eV": {"clean": 5.22, "with_it": 5.09}, "d_band_centre_of_the_bonded_atoms_when_clean_eV": -1.69, "largest_move_of_a_slab_atom_Å": 0.19, "wavenumbers_cm-1": "295i 145 216 299 345 417 501 570 716 743 975 1041 1480 2856 3080", "structure_Å": "C1 0.00 0.00 1.20; H2 0.23 -0.22 2.25; N3 -1.38 1.23 2.08; C4 -1.80 2.36 1.71; H5 -2.25 3.01 2.49; Al(s) -1.54 0.79 0.00; Ir(s) -0.39 -1.58 -0.13; Ir(s) 1.26 0.74 -0.18; Ir(s) -2.23 3.25 -0.14"}}, "run_times": ["a search for a fragment's poses with the learned potential PET-MAD (69 atoms): 300 s on 16 vCPUs (AMD EPYC).", "a search for a step's saddles with the learned potential PET-MAD (69 atoms): 545 s on 16 vCPUs (Intel Xeon).", "rev-vdW-DF2 search for a saddle and its ends in our DFT code, with the learned potential PET-MAD choosing the steps (69 atoms): 834 s on 16 vCPUs (Intel Xeon).", "rev-vdW-DF2 relaxation of a slab in our DFT code (64 atoms): 18 s on 16 vCPUs (AMD EPYC).", "rev-vdW-DF2 single point on a slab in our DFT code, with a search for lower electronic states, 3 runs (64 to 69 atoms): 18 to 173 s each on 16 vCPUs (AMD EPYC).", "r²SCAN+rVV10 single point on a slab in our DFT code, with a search for lower electronic states, 2 runs (64 to 69 atoms): 67 to 185 s each on 16 vCPUs (AMD EPYC, Intel Xeon).", "optB88-vdW single point on a slab in our DFT code, with a search for lower electronic states, 2 runs (64 to 69 atoms): 24 to 34 s each on 16 vCPUs (AMD EPYC).", "RPBE single point on a slab in our DFT code, with a search for lower electronic states, 2 runs (64 to 69 atoms): 18 to 102 s each on 16 vCPUs (AMD EPYC, Intel Xeon).", "searches for saddles and their ends with a learned potential, and not DFT (69 atoms): 11 s on one shared H100.", "rev-vdW-DF2 force constants of an adsorbate by finite differences in our DFT code (69 atoms): 987 s on 16 vCPUs (Intel Xeon)."]}